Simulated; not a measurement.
{"formula": "ZrCl2", "space_group": "R3m", "property": "relaxed structure and ground state", "method": {"name": "RPBE", "program": "dft", "in_general": "The crystal is relaxed with density functional theory in a plane-wave PAW code, using RPBE, a GGA functional, with spin. DFT starts from a learned potential's guess (PET-MAD or PET-OMat) where that lies near the starting structure, and from the starting structure too where the guess goes far. A few collinear magnetic orders are tried wherever a moment survives, and the relaxation keeps the starting symmetry unless such an order lowers it. All this is at 0 K, for perfectly ordered crystals, without zero-point energy, spin–orbit coupling, a Hubbard U or long-range dispersion forces."}, "caution": "Some of these results are doubtful; see the notes after them.", "values": {"volume_Å3_per_atom": 27.57, "density_g_per_cm3": 3.25, "formation_energy_eV_per_atom": -1.593, "band_gap_eV": 0.93, "least_direct_gap_eV": 1.51, "magnetic_order": "none"}, "structure": {"cell": {"a": 3.45, "c": 24.07}, "sites": [["Zr", "3a", 0, 0, 0], ["Cl", "3a", 0, 0, 0.2618], ["Cl", "3a", 0, 0, 0.4049]], "relaxed_in": "RPBE", "starting_structure": "a measured one from the Crystallography Open Database", "before_relaxation": {"space_group": "R3m", "cell": {"a": 3.382, "c": 19.38}, "sites": [["Zr", "3a", 0, 0, 0], ["Cl", "3a", 0, 0, 0.246], ["Cl", "3a", 0, 0, 0.421]]}}, "measured": ["Measured at an unlisted temperature: a = 3.382 Å and c = 19.380 Å (Vestnik Moskovskogo Universiteta, Khimiya 14, 67, 1973; COD 1530902). The relaxed volume is 29.2% larger. In the measured cell, the relaxed fractional coordinates put every atom within 0.31 Å of its measured place."], "notes_on_the_results": {"notes": ["Relaxed ZrCl₂: space group R3m, 3 atoms in the primitive cell, 27.57 Å³ per atom, 3.25 g/cm³", "Neighbours: Zr has 6 Cl at 2.63 Å and 6 Zr at 3.45 Å [ZrCl₆ trigonal prism]. Cl1 has 3 Zr at 2.63 Å. Cl2 has 3 Zr at 2.63 Å.", "The strongest bonds, judged by their lengths, form layers, and the shortest contact between those is Cl–Cl at 4.99 Å.", "DFT ends in this structure from a learned potential's guess, which lay near the starting structure.", "Formation energy: −1.593 eV per atom, from hcp Zr (space group P6_3/mmc) and Cl₂ molecules.", "Magnetism: no moments. No lower state came from starting with parallel or opposed spins.", "Band gap (RPBE): 0.93 eV, indirect, from a point near k = (0.33, 0.33, 0) to a point near k = (0.11, 0.11, 0). The least direct gap is 1.51 eV, at a point near k = (0.09, 0.09, 0). Here k is in the reciprocal axes of the conventional cell."], "on_the_method": {"caveats": ["Its layers, chains or molecules are all but unbound in this functional, so its volume probably depends on where the relaxation stopped."]}}, "run_times": {"this_calculation": ["RPBE single point, 3 runs: from 1 s (3 atoms, 100 k-points, light settings) to 12 s (6 atoms, 50 k-points, spin-polarised, light settings) on 4 vCPUs (Intel Xeon), summing to 21 s.", "RPBE relaxation, 3 runs (3 atoms): from 9 s (578 k-points, 2 steps) to 36 s (196 k-points, 14 steps) on 4 vCPUs (Intel Xeon), summing to 59 s.", "RPBE single point with band energies, 3 runs (3 atoms, 338 k-points): from 5 s (bands at 45 k-points) to 12 s (bands at 182 k-points) on 4 vCPUs (Intel Xeon), summing to 22 s.", "Together these used 6.8 vCPU-minutes."]}}